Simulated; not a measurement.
{"formula": "Ba4As2Se", "space_group": "Fd-3m", "property": "effective masses", "method": {"name": "r²SCAN+rVV10 without spin–orbit coupling or phonons, as the bare bands' conductivity masses, averaged over each edge's carriers at 300 K", "program": "The DFT code and BoltzTraP2 26.3.1", "known_error": "We have no test on bands as narrow as its holes', whose masses depend strongly on the functional, and whose real carriers often hop as small polarons, while in our tests the electrons' masses of 12 semiconductors were 8% off HSE06's."}, "notes": ["The distance to the next band is the least at one k-point, among the states within 0.1 eV of the edge.", "Spin–orbit coupling splits a degenerate valence top, and in our tests on nine cubic crystals made the holes' density-of-states mass 1.8 times lighter.", "The remaining notes are on the crystal's structure and ground state.", "The gap in r²SCAN+rVV10 is typically 20 to 30% too narrow, by our tests."], "values": {"electron_mass_mₑ": 0.45, "electron_density_of_states_mass_mₑ": 0.43, "effective_density_of_conduction_states_at_300_K_per_cm3": 7e+18, "conduction_bottom_at": "Γ", "distance_to_the_next_conduction_band_eV": 0.54, "hole_mass_mₑ": 5.7, "hole_density_of_states_mass_mₑ": 8.6, "effective_density_of_valence_states_at_300_K_per_cm3": 6.3e+20, "valence_top_at": "Γ", "distance_to_the_next_valence_band_eV": 0.0}, "structure": {"origin_choice": 2, "cell": {"a": 13.628}, "sites": [["Ba", "32e", 0.2384, 0.2384, 0.2384], ["As", "16c", 0, 0, 0], ["Se", "8b", 0.375, 0.375, 0.375]], "relaxed_in": "r²SCAN+rVV10", "starting_structure": "a calculated one from the Alexandria database"}, "ground_state": {"method": "r²SCAN+rVV10", "program": "dft", "energy_above_hull_meV_per_atom": 126, "magnetic_order": "none"}, "notes_on_the_results": {"notes": ["Three bands meet at the valence top, to within 5 meV."]}, "run_times": {"this_property": ["r²SCAN+rVV10 single point with band energies (14 atoms, 16 k-points, bands at 10 k-points): 14 s on 4 vCPUs (AMD EPYC).", "r²SCAN+rVV10 single point with band energies, 4 runs (14 atoms, 16 k-points): from 15 s (bands at 40 k-points) to 65 s (bands at 320 k-points) on 16 vCPUs (AMD EPYC), summing to 2.4 min.", "BoltzTraP2, band interpolation and Boltzmann transport (14 atoms, 10 bands, 87 irreducible k-points): 6 s on 4 vCPUs (AMD EPYC).", "Together these used 39 vCPU-minutes."]}}